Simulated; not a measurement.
{"formula": "KNbO3", "space_group": "P4mm", "property": "electronic permittivity and Born charges", "method": {"name": "HSE06 perturbation theory, with the ions held, on the structure from r²SCAN", "program": "dft", "known_error": "In our tests of HSE06 on 19 crystals without moments, the electronic permittivity was typically 2% from the measured one, and at worst 35% too low."}, "notes": ["The indices and the reflectance, at normal incidence, hold well below the gap and above the vibrations, and the polarisability is by Clausius and Mossotti's relation. A single permittivity is a mean over directions, and the single index and the reflectance follow from the mean electronic permittivity. The principal indices are listed lowest first, and the birefringence is their spread.", "Tensors have x along a and y in the plane of a and b, and a Born tensor is that of the atom at its site's listed position, with a row for each direction of the field. An element's sites are numbered in the structure's order.", "The remaining notes are on the crystal's structure and ground state.", "The gap in r²SCAN is typically 20 to 30% too narrow, by our tests."], "caution": "Some of these results are doubtful; see the notes after them.", "values": {"electronic_permittivity": 4.68, "refractive_index": 2.16, "principal_refractive_indices": [2.045, 2.219, 2.219], "birefringence": 0.175, "reflectance_below_the_gap": 0.135, "electronic_polarisability_Å3_per_formula_unit": 8.53, "electronic_permittivity_tensor": [[4.93, 0, 0], [0, 4.93, 0], [0, 0, 4.18]], "born_charges_e": [{"site": "K", "mean": 1.16, "tensor": [[1.14, 0, 0], [0, 1.14, 0], [0, 0, 1.19]]}, {"site": "Nb", "mean": 8.0, "tensor": [[8.68, 0, 0], [0, 8.68, 0], [0, 0, 6.65]]}, {"site": "O1", "mean": -2.66, "tensor": [[-1.48, 0, 0], [0, -1.48, 0], [0, 0, -5.04]]}, {"site": "O2", "mean": -3.25, "tensor": [[-1.67, 0, 0], [0, -6.67, 0], [0, 0, -1.4]]}]}, "measured": ["Measured on KNbO3 (Amm2): electronic permittivity 4.69.", "Measured on KNbO3 (Amm2): electronic permittivity 4.5 (single crystal, at 1060 nm, square of refractive index at 1.06 um).", "Measured on KNbO3 (Amm2): refractive index 2.3.", "Measured on KNbO3 (Amm2): refractive index 2.21 (single crystal).", "Measured on KNbO3 (Amm2): refractive index 2.2 (single crystal, at 633 nm).", "Measured on KNbO3 (Amm2): size of the birefringence 0.1478 (single crystal).", "Measured on KNbO3 (orthorhombic, Amm2): size of the birefringence 0.1323 (single crystal, at 1064 nm).", "Measured on KNbO3 (orthorhombic, Amm2): size of the birefringence 0.1789 (single crystal, at 532 nm)."], "structure": {"cell": {"a": 3.975, "c": 4.107}, "sites": [["K", "1a", 0, 0, 0], ["Nb", "1b", 0.5, 0.5, 0.4829], ["O", "1b", 0.5, 0.5, 0.0337], ["O", "2c", 0.5, 0, 0.5269]], "relaxed_in": "r²SCAN", "starting_structure": "a calculated one from the Materials Project"}, "ground_state": {"method": "r²SCAN", "program": "dft", "energy_above_hull_meV_per_atom": 0, "magnetic_order": "none"}, "notes_on_the_results": {"notes": ["The structure's stability wasn't tested in HSE06. In r²SCAN a vibration at Γ is imaginary, at 124i cm⁻¹."]}, "run_times": {"this_property": ["HSE06 single point (5 atoms, 5×5×5 k-mesh): 11 s on 16 vCPUs (Intel Xeon).", "HSE06 DFPT permittivity and Born charges with their ground state (5 atoms, 5×5×5 k-mesh, further k-points of its own for the field's response): 25 s on 16 vCPUs (Intel Xeon).", "Together these used 9.6 vCPU-minutes."]}}